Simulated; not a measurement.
{"material": "amorphous SiO₂/largely crystalline HfO₂ with an oxide layer of 50% V and 50% Y, at 3.6×10¹⁴ cations/cm²", "family": "thinner and thicker dipole layers between amorphous silica and largely crystalline hafnia", "design": {"dopant": "V", "codopant": "Y", "share": 50, "cations": 4}, "added_cations_1e14_per_cm2": {"V": 1.81, "Y": 1.81}, "method": "Learned potentials made this structure. NEP89 quenched the two films, and PET-MAD relaxed them, and then, with every mass set to 25 u, melted the middle of the stack at 5000 K, held it at 3200 K for 4.5 ps, cooled it to 1400 K in 9 ps and then to 100 K, and relaxed it. r²SCAN at 500 eV (PAW, Γ point, dipole correction) then relaxed it for up to 12 steps, towards 0.12 eV/Å. Atoms tagged 0 stayed where the potentials put them, and those tagged 2 moved as one body. The undoped stacks' and crystalline oxides' values were calculated beforehand in the DFT code, with the same PAW files. A threshold shift is the vacuum step of a blank, which is the same stack with a layer of HfO₂, less this stack's. The blank's layer has as many cations as this one. What HSE06 adds to the blank is taken from a blank with eight. No cell was tested for whether bonds still join the silica to the hafnia.", "check_against_measurements": "At this dose the method failed its check. With La, Al and Y, mean shifts from the blank were 0.165 V off, where predicting no shift gives 0.166, though the three came out in the measured order. From the stack with no layer, which wasn't the check's zero, they were 0.05 V off. The measured values were interpolated or scaled from other doses, and the other elements and quantities are unchecked at this one. No measured shift was compared for V. Measured with Y alone, in other stacks: −0.14 V for 0.1 nm of its oxide, and −0.22 V for 0.7 nm (Zheng et al., IEEE Transactions on Electron Devices, 2022).", "limits": "There is no silicon channel, gate metal or fixed charge, and the layer was put at the interface by hand. The potentials have no explicit long-range electrostatics. PET-MAD's energies favour large dipoles more than r²SCAN's do, so it probably exaggerates differences between layers. The slab's free faces can set its gap. The melt's height is fixed by an assumed volume for each oxide, which the added thickness mostly repeats.", "note": "This is one small glass. Its step scatters from glass to glass by 0.6 to 1.2 V, depending on the layer, so only the mean of many is a prediction. A state's shares are as the DFT code divides it among the atoms, and another division would give other shares.", "zero_of_the_shifts": "The blank only adds HfO₂ to HfO₂, which should shift nothing, yet its vacuum step lies 0.21 ± 0.05 V from that of the stack with no layer, for an unknown cause. So the zero of these shifts is unsure by about that much, and those from the blank were mostly more negative than the measured ones. This layer's mean shift is negative from the blank and positive from the stack with no layer, so the calculation doesn't show which way it moves a threshold.", "threshold_shift_of_all_cells_V": {"mean": -0.202, "standard_error": 0.075, "cells": 128, "mean_from_the_stack_with_no_layer": 0.011}, "r2SCAN": {"vacuum_step_hafnia_less_silica_eV": -1.899, "slab_gap_eV": 1.956, "highest_filled_state_shares": {"Si": 0.02, "O": 0.93, "Hf": 0.02, "Y": 0.02, "V": 0.0}, "lowest_empty_state_shares": {"Si": 0.0, "O": 0.26, "Hf": 0.04, "Y": 0.0, "V": 0.7}, "threshold_shift_V": -0.509, "largest_force_left_eV_per_angstrom": 0.093, "dopants": {"V": {"effective_coordination_number": 4.16, "oxygen_bond_angstrom": 1.757, "share_of_its_oxygens_on_Si": 0.22, "share_of_its_oxygens_on_Hf": 0.78}, "Y": {"effective_coordination_number": 4.88, "oxygen_bond_angstrom": 2.249, "share_of_its_oxygens_on_Si": 0.33, "share_of_its_oxygens_on_Hf": 0.75}}, "Si_O_Si_bridges": 44, "oxygens_on_one_Si": 8, "O_O_bonds": 0}, "structure_from_the_learned_potentials": {"cell_angstrom": [10.5, 10.5, 28.0], "elements": "Si O O O O O Si O O O O O Si Si O Si O O O Si O O O Si O Si Si Si O O Si Si O Si Si Si O O O Si Si O Si O O Si O O O O O Si O Si O O O O Si O Si O Si O O O O O O O O O O O O O O O Hf Hf O O O O O Hf Hf Hf Hf O O O O O O O Hf O Hf Hf O Hf O Hf Hf O O O O O Hf O O O O O O Hf O O O Hf O O Hf Hf O Hf O O Hf O Hf Hf O Hf O O O O O O Hf Hf O O Y O O O O O V V Y O", "tags": "110111110011111110000100100001110110001000001000001010101010001011100111111222121221212111212211212222212221112112122112121111122212212211122211111111111111", "positions_angstrom": [[9.806, 2.537, 11.727], [1.017, 5.12, 14.993], [5.498, 1.942, 7.752], [5.96, 7.166, 11.095], [1.159, 6.165, 12.63], [3.61, 7.677, 10.092], [2.476, 6.686, 9.426], [9.573, 6.732, 14.116], [8.62, 5.064, 6.652], [3.021, 6.167, 7.958], [3.489, 1.406, 12.333], [6.486, 4.646, 10.764], [5.038, 8.375, 10.487], [6.658, 3.314, 11.672], [4.585, 5.542, 14.424], [8.445, 7.396, 13.164], [5.878, 3.806, 13.014], [2.45, 4.68, 5.749], [6.457, 4.384, 7.981], [3.416, 8.642, 6.213], [3.221, 0.674, 7.392], [7.989, 6.057, 9.281], [1.993, 8.897, 7.009], [6.089, 3.212, 6.93], [6.918, 7.054, 13.807], [8.752, 9.887, 7.274], [2.376, 6.126, 6.443], [6.188, 8.374, 7.764], [5.011, 3.895, 5.926], [3.844, 1.391, 9.816], [1.716, 4.867, 11.869], [4.57, 0.965, 11.212], [9.232, 0.253, 5.975], [7.188, 6.113, 10.715], [0.728, 6.511, 14.183], [0.744, 7.982, 7.536], [3.233, 3.182, 7.745], [9.786, 8.64, 7.447], [1.128, 7.553, 9.072], [7.53, 5.58, 7.768], [8.826, 3.444, 6.553], [0.48, 1.343, 7.592], [0.002, 1.269, 6.033], [3.533, 9.895, 5.183], [2.086, 5.4, 10.361], [3.462, 3.5, 6.145], [7.404, 2.807, 6.082], [4.726, 8.61, 7.146], [8.807, 0.345, 8.593], [3.287, 2.171, 5.239], [6.656, 0.772, 13.995], [3.953, 1.818, 8.294], [9.7, 1.566, 13.059], [2.821, 0.724, 5.786], [3.148, 4.366, 12.516], [9.991, 2.781, 5.626], [8.282, 3.158, 11.736], [9.069, 2.975, 8.095], [4.388, 4.141, 13.565], [6.768, 6.92, 7.346], [9.789, 1.638, 8.652], [0.836, 6.633, 6.605], [3.188, 1.523, 13.95], [7.237, 9.408, 7.1], [4.821, 9.821, 11.265], [10.121, 1.893, 10.245], [0.529, 3.666, 11.987], [3.229, 7.18, 5.532], [1.272, 0.677, 5.272], [8.342, 6.521, 11.791], [6.543, 6.415, 16.321], [6.021, 8.808, 9.28], [8.969, 6.997, 17.25], [8.985, 5.211, 19.186], [1.021, 1.753, 18.919], [10.076, 5.283, 22.768], [2.018, 5.289, 22.807], [7.586, 3.541, 20.999], [2.481, 5.217, 17.446], [0.87, 0.033, 22.388], [8.902, 1.884, 18.73], [10.113, 3.532, 20.811], [2.02, 8.782, 22.807], [3.7, 5.315, 19.15], [4.82, 5.295, 22.749], [0.17, 10.334, 18.64], [3.451, 8.788, 21.273], [10.449, 3.508, 18.656], [8.105, 8.825, 17.275], [6.257, 5.377, 18.73], [4.822, 1.794, 22.751], [4.354, 0.366, 17.01], [10.112, 7.035, 20.811], [4.861, 7.04, 20.791], [1.358, 3.354, 17.032], [1.721, 1.784, 14.545], [8.704, 5.29, 21.295], [4.887, 8.353, 15.19], [8.703, 1.791, 21.295], [0.871, 7.035, 22.39], [7.589, 7.042, 21.0], [6.111, 0.043, 22.383], [4.82, 8.792, 22.747], [8.464, 0.17, 14.138], [0.872, 3.534, 22.39], [2.332, 0.035, 20.989], [4.86, 3.538, 20.794], [6.283, 8.67, 18.25], [3.843, 6.77, 17.036], [1.06, 5.166, 18.945], [6.113, 3.542, 22.382], [6.89, 0.409, 17.148], [3.748, 1.703, 19.17], [7.26, 5.292, 22.812], [3.92, 8.83, 19.136], [2.335, 3.538, 20.992], [10.076, 8.791, 22.767], [5.586, 10.3, 15.394], [8.65, 8.997, 13.021], [2.022, 1.784, 22.807], [3.863, 3.525, 17.257], [6.113, 7.042, 22.379], [9.357, 3.956, 16.954], [8.999, 8.827, 19.176], [4.943, 7.106, 18.672], [7.897, 5.256, 17.496], [7.484, 9.272, 15.385], [3.452, 1.787, 21.275], [7.263, 1.794, 22.817], [7.585, 0.044, 21.001], [5.224, 3.55, 18.703], [7.26, 8.794, 22.813], [3.451, 5.29, 21.275], [5.3, 0.047, 18.739], [2.332, 7.038, 20.988], [8.703, 8.793, 21.294], [1.097, 8.657, 18.971], [1.286, 6.841, 17.158], [1.695, 0.014, 17.159], [4.859, 0.041, 20.794], [10.08, 1.784, 22.764], [10.111, 0.031, 20.808], [0.003, 7.026, 18.713], [2.61, 1.737, 17.516], [1.484, 7.834, 14.668], [6.283, 1.842, 19.008], [0.16, 3.146, 15.107], [3.83, 0.163, 14.526], [9.614, 10.027, 16.977], [5.934, 1.902, 11.234], [8.672, 1.695, 15.816], [6.828, 3.393, 17.138], [7.802, 1.925, 17.338], [5.67, 6.833, 14.947], [2.456, 8.549, 16.404], [4.029, 2.854, 14.468]]}, "structure_after_r2SCAN": {"cell_angstrom": [10.5, 10.5, 28.0], "elements": "Si O O O O O Si O O O O O Si Si O Si O O O Si O O O Si O Si Si Si O O Si Si O Si Si Si O O O Si Si O Si O O Si O O O O O Si O Si O O O O Si O Si O Si O O O O O O O O O O O O O O O Hf Hf O O O O O Hf Hf Hf Hf O O O O O O O Hf O Hf Hf O Hf O Hf Hf O O O O O Hf O O O O O O Hf O O O Hf O O Hf Hf O Hf O O Hf O Hf Hf O Hf O O O O O O Hf Hf O O Y O O O O O V V Y O", "tags": "110111110011111110000100100001110110001000001000001010101010001011100111111222121221212111212211212222212221112112122112121111122212212211122211111111111111", "positions_angstrom": [[9.973, 2.444, 11.721], [0.904, 4.661, 14.703], [5.498, 1.942, 7.752], [6.027, 7.014, 11.078], [1.29, 6.062, 12.575], [3.657, 7.599, 10.11], [2.491, 6.668, 9.419], [9.696, 6.579, 14.087], [8.62, 5.064, 6.652], [3.021, 6.167, 7.958], [3.671, 1.263, 12.334], [6.625, 4.465, 10.763], [5.104, 8.245, 10.496], [6.799, 3.123, 11.658], [4.77, 5.35, 14.369], [8.606, 7.201, 13.087], [5.964, 3.553, 12.986], [2.45, 4.68, 5.749], [6.457, 4.384, 7.981], [3.416, 8.642, 6.213], [3.221, 0.674, 7.392], [8.028, 6.002, 9.267], [1.993, 8.897, 7.009], [6.089, 3.212, 6.93], [7.077, 6.882, 13.765], [8.752, 9.887, 7.274], [2.376, 6.126, 6.443], [6.188, 8.374, 7.764], [5.011, 3.895, 5.926], [3.921, 1.329, 9.811], [1.836, 4.773, 11.791], [4.7, 0.833, 11.159], [9.232, 0.253, 5.975], [7.258, 5.963, 10.703], [0.811, 6.18, 14.143], [0.744, 7.982, 7.536], [3.233, 3.182, 7.745], [9.786, 8.64, 7.447], [1.149, 7.549, 9.075], [7.53, 5.58, 7.768], [8.826, 3.444, 6.553], [0.48, 1.343, 7.592], [0.002, 1.269, 6.033], [3.533, 9.895, 5.183], [2.144, 5.341, 10.294], [3.462, 3.5, 6.145], [7.404, 2.807, 6.082], [4.726, 8.61, 7.146], [8.807, 0.345, 8.593], [3.287, 2.171, 5.239], [7.141, 0.489, 14.015], [3.953, 1.818, 8.294], [10.035, 1.447, 13.044], [2.821, 0.724, 5.786], [3.295, 4.285, 12.4], [9.991, 2.781, 5.626], [8.413, 2.968, 11.816], [9.069, 2.975, 8.095], [4.48, 3.983, 13.476], [6.768, 6.92, 7.346], [9.789, 1.638, 8.652], [0.836, 6.633, 6.605], [3.512, 1.265, 13.959], [7.237, 9.408, 7.1], [4.905, 9.694, 11.264], [10.192, 1.826, 10.221], [0.691, 3.564, 11.866], [3.229, 7.18, 5.532], [1.272, 0.677, 5.272], [8.448, 6.29, 11.756], [7.026, 5.82, 16.17], [6.068, 8.719, 9.298], [9.513, 6.439, 17.177], [9.61, 4.646, 19.123], [1.635, 1.171, 18.865], [10.762, 4.671, 22.738], [2.705, 4.677, 22.778], [8.273, 2.929, 20.97], [3.132, 4.568, 17.553], [1.557, -0.579, 22.358], [9.519, 1.324, 18.779], [10.8, 2.921, 20.781], [2.706, 8.17, 22.778], [4.403, 4.694, 19.162], [5.507, 4.683, 22.72], [0.854, 9.7, 18.62], [4.138, 8.176, 21.243], [11.067, 2.933, 18.631], [8.73, 8.323, 17.176], [6.899, 4.819, 18.668], [5.508, 1.182, 22.721], [5.004, -0.057, 17.001], [10.799, 6.423, 20.782], [5.548, 6.428, 20.761], [1.961, 2.853, 17.004], [2.075, 1.157, 14.654], [9.39, 4.679, 21.266], [5.273, 8.004, 15.373], [9.39, 1.179, 21.265], [1.558, 6.424, 22.36], [8.275, 6.431, 20.97], [6.798, -0.569, 22.353], [5.507, 8.18, 22.717], [8.909, -0.136, 14.05], [1.559, 2.922, 22.36], [3.019, -0.577, 20.96], [5.547, 2.926, 20.765], [6.943, 8.05, 18.226], [4.41, 6.179, 17.067], [1.717, 4.545, 19.052], [6.8, 2.93, 22.353], [7.527, -0.224, 17.234], [4.381, 1.115, 19.146], [7.947, 4.68, 22.782], [4.574, 8.25, 19.112], [3.022, 2.926, 20.963], [10.762, 8.179, 22.737], [6.086, 9.912, 15.361], [8.864, 8.77, 12.813], [2.709, 1.172, 22.778], [4.497, 2.93, 17.246], [6.8, 6.43, 22.35], [9.915, 3.356, 16.968], [9.697, 8.198, 19.127], [5.599, 6.533, 18.645], [8.475, 4.705, 17.409], [8.053, 8.899, 15.318], [4.139, 1.175, 21.246], [7.95, 1.182, 22.788], [8.272, -0.568, 20.971], [5.866, 2.959, 18.678], [7.947, 8.182, 22.784], [4.138, 4.678, 21.245], [5.922, -0.553, 18.708], [3.019, 6.426, 20.958], [9.39, 8.181, 21.264], [1.774, 7.945, 18.701], [1.783, 5.98, 17.07], [2.386, -0.595, 17.186], [5.546, -0.571, 20.764], [10.767, 1.172, 22.734], [10.798, -0.581, 20.779], [0.559, 6.353, 18.648], [3.208, 1.17, 17.48], [1.659, 7.359, 14.824], [6.94, 1.255, 18.984], [0.552, 2.639, 15.094], [4.477, 0.086, 14.47], [10.256, 9.519, 17.004], [6.092, 1.723, 11.169], [9.187, 1.13, 15.856], [7.417, 2.807, 17.142], [8.376, 1.336, 17.428], [5.986, 6.456, 14.997], [2.847, 7.834, 16.508], [3.998, 2.78, 14.432]]}, "run_times": ["melt and quench of 2 cells with the learned potential PET-MAD, 64 runs (156 atoms): 1,928 to 7,287 s each on 4 vCPUs (AMD EPYC, Intel Xeon).", "r²SCAN relaxation, 128 runs (156 atoms): 80 to 894 s each on 16 vCPUs (AMD EPYC, Intel Xeon).", "HSE06 single point, 4 runs (156 atoms): 507 to 569 s each on 16 vCPUs (AMD EPYC)."]}